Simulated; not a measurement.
{"formula": "KCmS2", "space_group": "R-3m", "property": "band gap", "method": {"name": "HSE06, without phonons or spin–orbit coupling, but for the values that name the coupling", "program": "dft", "known_error": "We have no test on such magnets, and in our tests on four magnetic dioxides of actinides HSE06 missed the measured gap by 0.3 eV on average."}, "notes": ["Whether the gap is direct is judged in the zone of the magnetic cell, which is twice as large as the crystal's primitive cell and folds its bands.", "That is with the moments along c, and is only an estimate, since a magnet's band edges may be other states in the two methods.", "The remaining notes are on the crystal's structure and ground state.", "Nearly all the compounds of Cm from which the hull is built are copies of like elements' compounds, so a missing competing phase is likelier than usual.", "A non-collinear magnetic order, of which none was calculated, may be lower.", "r²SCAN+rVV10 can choose the wrong magnetic order, or give one to a crystal that really has none."], "values": {"band_gap_eV": 3.09, "gap_type": "direct", "least_direct_gap_eV": 3.09, "band_gap_with_spin_orbit_eV": 2.94}, "structure": {"cell": {"a": 4.11, "c": 21.824}, "sites": [["K", "3a", 0, 0, 0], ["Cm", "3b", 0, 0, 0.5], ["S", "6c", 0, 0, 0.236]], "relaxed_in": "r²SCAN+rVV10", "starting_structure": "a calculated one, made by putting other elements into a structure from the Materials Project or the Crystallography Open Database, with its cell estimated from like compounds, by learned potentials and a fit to DFT's volumes"}, "ground_state": {"method": "r²SCAN+rVV10", "program": "dft", "energy_above_hull_meV_per_atom": 0, "band_gap_eV": 2.44, "band_gap_with_spin_orbit_eV": 2.29, "magnetic_order": "antiferromagnetic"}, "notes_on_the_results": {"notes": ["The gap with spin–orbit coupling is HSE06's, less the 0.15 eV that the coupling takes from the gap in r²SCAN+rVV10 on this structure."]}, "run_times": {"this_property": ["HSE06 single point with band energies (8 atoms, 45 k-points, bands at 8 k-points, spin-polarised): 2.3 min on 16 vCPUs (AMD EPYC)."]}}